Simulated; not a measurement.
{"formula": "MgTiO3", "space_group": "R-3", "property": "relaxed structure and ground state", "method": {"name": "LAK", "program": "VASP 6.6.1", "in_general": "The crystal is relaxed with density functional theory in VASP, a plane-wave PAW code, using LAK, a meta-GGA functional, with spin. DFT starts from a learned potential's guess (PET-MAD or PET-OMat) where that lies near the starting structure, and from the starting structure too where the guess goes far. A few collinear magnetic orders are tried wherever a moment survives, and the relaxation keeps the starting symmetry unless such an order lowers it. All this is at 0 K, for perfectly ordered crystals, without zero-point energy, spin–orbit coupling, a Hubbard U or long-range dispersion forces. VASP gives the energies, forces and stresses, and our own optimiser moves the atoms and the cell, with the stress corrected for the finite cutoff."}, "values": {"volume_Å3_per_atom": 10.35, "density_g_per_cm3": 3.86, "formation_energy_eV_per_atom": -3.263, "band_gap_eV": 4.12, "least_direct_gap_eV": 4.14, "magnetic_order": "none"}, "structure": {"cell": {"a": 5.074, "c": 13.923}, "sites": [["Mg", "6c", 0, 0, 0.1457], ["Ti", "6c", 0, 0, 0.3569], ["O", "18f", 0.0178, 0.3708, 0.9196]], "relaxed_in": "LAK", "starting_structure": "a measured one from the Crystallography Open Database", "before_relaxation": {"space_group": "R-3", "cell": {"a": 5.054, "c": 13.898}, "sites": [["Mg", "6c", 0, 0, 0.1444], ["Ti", "6c", 0, 0, 0.355], ["O", "18f", 0.0174, 0.3726, 0.9203]]}}, "measured": ["Measured at an unlisted temperature: a = 5.054 Å and c = 13.898 Å (Yamanaka, American Mineralogist, 2005; COD 9003758). The relaxed volume is 1.0% larger. In the measured cell, the relaxed fractional coordinates put every atom within 0.03 Å of its measured place."], "notes_on_the_results": {"notes": ["Relaxed MgTiO₃: space group R-3, 10 atoms in the primitive cell, 10.35 Å³ per atom, 3.86 g/cm³", "Neighbours: Mg has 6 O (3 at 2.05 and 3 at 2.15 Å) [MgO₆ octahedron, angles 77 to 102°]. Ti has 6 O (3 at 1.87 and 3 at 2.12 Å) [TiO₆ octahedron, uneven bonds, angles 79 to 103°]. O has 2 Ti at 1.87 and 2.12 Å and 2 Mg at 2.05 and 2.15 Å. The shortest Mg–Ti distance is 2.94 Å, Mg–Mg 2.99 Å and Ti–Ti 3.00 Å.", "Formation energy: −3.263 eV per atom, from hcp Mg (space group P6_3/mmc), ω-Ti (space group P6/mmm, ferrimagnetic in LAK, unlike the real metal; LAK puts this form 16 meV per atom lower than hcp Ti) and O₂ molecules.", "Magnetism: no moments survive from a start with parallel spins.", "Band gap (LAK): 4.12 eV, indirect, from a point near k = (0.42, −0.4, 0.32) to a point near k = (0.19, 0.33, 0.45). At their nearest, the two edges' k-points lie 0.27 Å⁻¹ apart. The least direct gap is 4.14 eV, at a point near k = (0.02, 0.42, 0.31). Here k is in the reciprocal axes of the conventional cell."]}, "run_times": {"this_calculation": ["VASP, LAK single point, 2 runs (10 atoms): 2.4 min (4×4×4 k-mesh, spin-polarised, light settings) and 2.8 min (6×6×6 k-mesh) on 4 vCPUs (AMD EPYC).", "The learned potential PET-OMat, finite-difference Hessian to precondition DFT's relaxation (10 atoms): 6 s on 4 vCPUs (AMD EPYC).", "VASP, LAK relaxation (10 atoms, 4×4×4 k-mesh, 3 steps): 3.8 min on 4 vCPUs (AMD EPYC).", "VASP, LAK single point with band energies (10 atoms, 98 k-points, bands at 160 k-points): 9.6 min on 4 vCPUs (AMD EPYC).", "Together these used 75 vCPU-minutes."]}}